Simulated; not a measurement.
{"title": "On HfF₄(-111), one Hf atom takes 4 NMe₂ in exchange for the surface's halide", "sort": "ligand exchange", "process": "A model of a step in thermal atomic layer etching. Materials and reagents are varied systematically, so this pair needn't be a known or workable etch.", "surface": "HfF₄(-111). The reacting atom is one of the top Hf atoms, chosen for its low coordination. It starts with 6 F as neighbours, of which 2 F are terminal.", "notation": "Each energy is that of its equation's right side less the left, so it's negative where energy is released. What isn't in square brackets is a gas. NMe₂ is dimethylamide.", "series": [{"series": "On fluorides and fluorinated surfaces, a metal atom takes 4 NMe₂ in exchange for the surface's halide", "what_changes": "the surface", "here": "HfF₄(-111)"}, {"series": "On surfaces of HfF₄, a metal atom takes 4 NMe₂ in exchange for the surface's halide", "what_changes": "the face or the site", "here": "HfF₄(-111)"}, {"series": "On HfF₄(-111), one Hf atom takes 4 of an anionic ligand in exchange for the surface's halide", "what_changes": "the ligand", "here": "NMe₂"}, {"series": "On HfF₄(-111), one Hf atom takes one NMe₂ after another", "what_changes": "their number", "here": 4}, {"series": "On fluorides and fluorinated surfaces, a metal atom takes as many NMe₂ as its valence", "what_changes": "the surface", "here": "HfF₄(-111)"}], "method": {"slab": "The slab was cut from the crystal, at r²SCAN+rVV10's lattice, as a stoichiometric and nonpolar one whose ending the learned potential PET-MAD chose. Both its sides were relaxed in r²SCAN+rVV10 before its lowest atoms were held. For this record DFT relaxed all but the 69 held atoms of the slab's 195 (Hf₃₉F₁₅₆), in a periodic cell of 12.51 by 15.25 Å at 111° (1.78 nm²) that is 35 Å high.", "dft": "Plane-wave PAW DFT in our DFT code, with a cutoff of 570 eV (around which the plane waves fade out), the Γ point alone, Gaussian smearing of 0.02 eV and a dipole correction. Each gas is one molecule in a box, at the same cutoff. Structures were converged on r²SCAN+rVV10's own forces, to 0.03 eV/Å unless a doubt says otherwise, by our optimiser, in which a learned potential only chooses the next point. Each energy is then a single point with a search for lower electronic states, magnetic ones included. The values in HSE06-D3(BJ), rev-vdW-DF2, RPBE and ωB97M-V are such single points on r²SCAN+rVV10's structures, and not those methods' own minima or saddles. RPBE has no dispersion term, so can put a state that dispersion binds, as it does a large adsorbed molecule, far too high.", "search": "Each changed surface was searched with the potential PET-MAD-S 1.6, learned from r²SCAN without spin, with D3(BJ) added, in 432 to 480 relaxations from random starts, short hot dynamics, ligands placed anew and hops of anions. Only forms in which every ligand is whole and bonded to the reacting atom, and no other metal atom has moved by over 1.6 Å, were counted. Those counts include a deeper search, from new starts and with more moves of anions, for the surface with 3 NMe₂ on its Hf atom and 3 F fewer, the surface with 4 NMe₂ on its Hf atom and 4 F fewer and the surface without its Hf atom and 4 F. For the surface with 4 NMe₂ on its Hf atom and 4 F fewer, DFT also relaxed a form that was found from another start, or on the matching slab of Zr. The vacancy was also searched without the limit on moves, which gained 0.1 eV at most. Molecules' shapes and spins were searched with the learned potential OrbMol-v2. DFT relaxed the lowest one or few of each, and its own lowest is given. A lower form may exist.", "crystal": "The bulk crystal is HfF₄ in the space group C2/c, relaxed in r²SCAN+rVV10, with a 3×3×4 mesh of k-points."}, "known_errors": ["This sort missed our check against the temperatures at which chlorosilanes and TiCl₄ begin to etch fluoride powders, which tests only an order. Over 17 cases, the energy of an atom's whole removal from one flat face in r²SCAN+rVV10 put 28 of 38 like pairs (74%) in the measured order, where the mark was 75% and chance gives 50%. Those cases rest on seven slabs, and no other ligand or sort of surface was tested.", "A search with twice the effort and another seed led DFT to a form of one of the changed surfaces over 0.1 eV lower in 11 of 46 repeated cases (by up to 1.33 eV). Those repeats were made without any deeper search. On halides, slabs with 1.5 to 2.1 times the atoms changed 12 cases' energies by 0.076 eV on average (2.1% of their mean size), and by at most 0.22. VASP, on the same structures and where it found the same total moments, changed 26 cases' energies by 0.035 eV on average (1.3% of their mean size), and by at most 0.18. A finer k-mesh changed 24 cases' energies by 0.007 eV on average (0.2% of their mean size), and by at most 0.08.", "With two or more ligands on the atom, one search alone can miss a far lower form. ", "Molecules and crystals passed our check of the changes between like cases, against measured or tabulated enthalpies, which include the vibrations that these energies lack. r²SCAN+rVV10's mean errors, with their shares of the enthalpies' mean size, were 0.17 eV (5%) for 19 sublimations of halides, 0.10 eV (9%) for 13 gaseous dimers and adducts, 0.31 eV (33%) for 9 gas reactions that each exchange two to four F for Cl (half of it from InF₃ alone) and 0.33 eV (35%) for 4 reactions that form gaseous acetylacetonates. In the first two groups its values mostly lie above the enthalpies. On r²SCAN+rVV10's structures the four shares were 4, 8, 50 and 52% in HSE06-D3(BJ); 11, 10, 39 and 46% in rev-vdW-DF2; 43, 42, 41 and 53% in RPBE; 4, 5, 35 and 24% in ωB97M-V.", "Energies are electronic ones, extrapolated to no smearing, with no zero-point, thermal or entropy terms and no spin–orbit coupling. They hold for this slab and coverage, and the slab's size wasn't varied for this case.", "These are differences between minima. No barrier was calculated, nor any decomposition of the ligands, and each gas is the one written molecule, though some would condense or form larger ones."], "values": [{"quantity": "energy to take up the last ligand from its acid", "definition": "[the surface with 3 NMe₂ on its Hf atom and 3 F fewer] + HNMe₂ → [the surface with 4 NMe₂ on its Hf atom and 4 F fewer] + HF", "eV": {"r²SCAN+rVV10": 2.29, "HSE06-D3(BJ)": 2.3, "rev-vdW-DF2": 2.34, "RPBE": 3.44, "ωB97M-V": 2.19}, "agreement": "The 4 methods with dispersion agree on the sign, and span 0.15 eV, or 7% of r²SCAN+rVV10's value. RPBE, without dispersion, has the same sign as r²SCAN+rVV10."}, {"quantity": "energy for the atom to leave with its ligands", "definition": "[the surface with 4 NMe₂ on its Hf atom and 4 F fewer] → [the surface without its Hf atom and 4 F] + Hf(NMe₂)₄", "eV": {"r²SCAN+rVV10": 2.65, "HSE06-D3(BJ)": 2.34, "rev-vdW-DF2": 1.78, "ωB97M-V": 2.75}}, {"quantity": "energy for the atom to leave as its plain halide", "definition": "[the starting surface] → [the surface without its Hf atom and 4 F] + HfF₄", "eV": {"r²SCAN+rVV10": 2.96, "HSE06-D3(BJ)": 2.79, "rev-vdW-DF2": 2.35, "RPBE": 1.16, "ωB97M-V": 2.95}, "agreement": "The 4 methods with dispersion agree on the sign, and span 0.61 eV, or 21% of r²SCAN+rVV10's value. RPBE, without dispersion, has the same sign as r²SCAN+rVV10."}, {"quantity": "energy of the whole removal from this site", "definition": "[the starting surface] + 4 HNMe₂ → [the surface without its Hf atom and 4 F] + Hf(NMe₂)₄ + 4 HF", "eV": {"r²SCAN+rVV10": 7.73, "HSE06-D3(BJ)": 7.3, "rev-vdW-DF2": 6.91, "RPBE": 6.37, "ωB97M-V": 7.67}, "agreement": "The 4 methods with dispersion agree on the sign, and span 0.82 eV, or 11% of r²SCAN+rVV10's value. RPBE, without dispersion, has the same sign as r²SCAN+rVV10."}, {"quantity": "energy of the whole removal from the bulk crystal", "definition": "[one Hf atom's share of the bulk crystal] + 4 HNMe₂ → Hf(NMe₂)₄ + 4 HF", "eV": {"r²SCAN+rVV10": 7.5, "HSE06-D3(BJ)": 6.89, "rev-vdW-DF2": 6.54, "RPBE": 5.7, "ωB97M-V": 7.49}, "agreement": "The 4 methods with dispersion agree on the sign, and span 0.96 eV, or 13% of r²SCAN+rVV10's value. RPBE, without dispersion, has the same sign as r²SCAN+rVV10."}, {"quantity": "energy to take up the last ligand from another reagent", "definition": "[the surface with 3 NMe₂ on its Hf atom and 3 F fewer] + Ga(NMe₂)₃ → [the surface with 4 NMe₂ on its Hf atom and 4 F fewer] + GaF(NMe₂)₂", "eV": {"r²SCAN+rVV10": 1.56, "HSE06-D3(BJ)": 1.62, "rev-vdW-DF2": 1.65, "RPBE": 2.53, "ωB97M-V": 1.49}, "agreement": "The 4 methods with dispersion agree on the sign, and span 0.16 eV, or 10% of r²SCAN+rVV10's value. RPBE, without dispersion, has the same sign as r²SCAN+rVV10."}, {"quantity": "energy of the whole removal from this site by that reagent", "definition": "[the starting surface] + 4 Ga(NMe₂)₃ → [the surface without its Hf atom and 4 F] + Hf(NMe₂)₄ + 4 GaF(NMe₂)₂", "eV": {"r²SCAN+rVV10": 4.79, "HSE06-D3(BJ)": 4.57, "rev-vdW-DF2": 4.14, "RPBE": 2.73, "ωB97M-V": 4.88}, "agreement": "The 4 methods with dispersion agree on the sign, and span 0.74 eV, or 15% of r²SCAN+rVV10's value. RPBE, without dispersion, has the same sign as r²SCAN+rVV10."}], "notes": ["In the search for the surface with 3 NMe₂ on its Hf atom and 3 F fewer, the learned potential met a form 0.63 eV below its own lowest, in which a ligand broke up or bonded to another atom than a metal's, and which DFT didn't calculate. That form was passed over, so the state may be metastable."], "states": {"about": "All of these are r²SCAN+rVV10's, unless a key names another method. An atom's number is its place in the cell, and a bonded neighbour is any atom within about 1.3 times the sum of the covalent radii. A slab's gap and edges are those of the whole thin slab at its k-points, surface states and underside included, so they aren't the material's own. Where a molecule has no bound empty level, its LUMO is a state of its box. The dipole is the whole cell's, and is positive where its positive end is on top. Numbers differ from state to state. Positions are those of the reacting atom, its ligands and their bonded neighbours, or of the atoms around a vacancy, with the vacuum along +z.", "each": [{"state": "the starting surface", "formula": "Hf₃₉F₁₅₆", "bonded_neighbours_Å": {"Hf13": "F174 1.88, F175 1.88, F153 2.07, F76 2.08, F77 2.09, F82 2.13"}, "bonds_that_tie_it_to_the_surface_Å": {"Hf13": [2.07, 2.08, 2.09, 2.13]}, "bader_charges_e": {"Hf13": 2.89}, "gap_eV": {"r²SCAN+rVV10": 6.02, "HSE06-D3(BJ)": 7.61}, "band_edges_from_the_vacuum_eV": {"r²SCAN+rVV10": {"highest_filled": -10.51, "lowest_empty": -4.49}, "HSE06-D3(BJ)": {"highest_filled": -11.7, "lowest_empty": -4.09}}, "dipole_e_Å": -0.11, "positions_Å": "Hf13 6.33 10.29 19.48; F76 5.63 12.05 18.63; F77 7.32 10.35 17.64; F82 4.81 9.64 18.13; F153 6.89 8.31 19.21; F174 7.81 11.00 20.38; F175 5.08 10.06 20.86"}, {"state": "the surface with 3 NMe₂ on its Hf atom and 3 F fewer", "formula": "Hf₃₉C₆H₁₈N₃F₁₅₃", "other_starts_relaxed_by_dft_lie_higher_by_eV": [1.41, 1.42, 1.43], "bonded_neighbours_Å": {"Hf13": "N202 2.01, N193 2.01, N211 2.29, F76 2.18, F172 2.18, F81 2.21"}, "bonds_that_tie_it_to_the_surface_Å": {"Hf13": [2.18, 2.18, 2.21]}, "ligands'_bonds_to_metal_atoms_Å": ["NMe₂: N193–Hf13 2.01", "NMe₂: N202–Hf13 2.01", "NMe₂: N211–Hf13 2.29, N211–Hf36 2.26"], "rise_from_its_starting_place_Å": 0.1, "bader_charges_e": {"Hf13": 2.59, "N193": -1.26, "N202": -1.25, "N211": -1.27, "sum over the ligands": -1.53}, "gap_eV": {"r²SCAN+rVV10": 2.25, "HSE06-D3(BJ)": 3.28}, "dipole_e_Å": 0.82}, {"state": "the surface with 4 NMe₂ on its Hf atom and 4 F fewer", "formula": "Hf₃₉C₈H₂₄N₄F₁₅₂", "other_starts_relaxed_by_dft_lie_higher_by_eV": [1.03, 1.56, 1.56, 1.65], "bonded_neighbours_Å": {"Hf13": "N219 2.02, N201 2.03, N210 2.33, N192 2.39, F76 2.21, F81 2.22"}, "bonds_that_tie_it_to_the_surface_Å": {"Hf13": [2.21, 2.22]}, "ligands'_bonds_to_metal_atoms_Å": ["NMe₂: N192–Hf9 2.31, N192–Hf13 2.39", "NMe₂: N201–Hf13 2.03", "NMe₂: N210–Hf13 2.33, N210–Hf36 2.19", "NMe₂: N219–Hf13 2.02"], "rise_from_its_starting_place_Å": 0.24, "bader_charges_e": {"Hf13": 2.56, "N192": -1.26, "N201": -1.24, "N210": -1.26, "N219": -1.25, "sum over the ligands": -2.11}, "gap_eV": {"r²SCAN+rVV10": 2.33, "HSE06-D3(BJ)": 3.37}, "band_edges_from_the_vacuum_eV": {"r²SCAN+rVV10": {"highest_filled": -5.68, "lowest_empty": -3.35}, "HSE06-D3(BJ)": {"highest_filled": -6.3, "lowest_empty": -2.93}}, "dipole_e_Å": 1.09, "positions_Å": "Hf9 4.75 13.24 17.28; Hf13 6.40 10.19 19.71; Hf36 7.29 6.47 18.07; F76 7.23 10.18 17.67; F81 4.82 9.61 18.26; N192 5.25 12.25 19.31; C193 6.06 13.24 20.09; C194 4.01 12.15 20.15; H195 5.50 14.17 20.21; H196 6.27 12.84 21.08; H197 6.99 13.45 19.61; H198 4.31 12.07 21.20; H199 3.41 13.06 20.05; H200 3.42 11.28 19.91; N201 5.42 9.95 21.48; C202 4.07 9.43 21.63; C203 5.90 10.40 22.77; H204 3.61 9.15 20.68; H205 4.05 8.54 22.28; H206 3.41 10.18 22.10; H207 6.86 10.90 22.69; H208 6.00 9.57 23.48; H209 5.19 11.12 23.22; N210 6.81 7.90 19.66; C211 7.87 7.80 20.71; C212 5.60 7.17 20.13; H213 8.78 8.28 20.35; H214 7.53 8.30 21.62; H215 8.09 6.77 20.97; H216 4.68 7.62 19.76; H217 5.57 6.11 19.82; H218 5.57 7.15 21.22; N219 8.18 10.95 20.30; C220 9.06 10.70 21.43; C221 8.81 11.96 19.46; H222 8.66 9.95 22.11; H223 10.04 10.36 21.08; H224 9.22 11.63 22.01; H225 8.18 12.23 18.61; H226 9.01 12.88 20.03; H227 9.76 11.58 19.07"}, {"state": "HNMe₂", "formula": "C₂H₇N", "bonded_neighbours_Å": {"H1": "N2 1.01"}, "bader_charges_e": {"H1": 0.34, "N2": -1.03}}, {"state": "HF", "formula": "HF", "bonded_neighbours_Å": {"H1": "F2 0.92"}, "bader_charges_e": {"H1": 0.72, "F2": -0.72}}, {"state": "the surface without its Hf atom and 4 F", "formula": "Hf₃₈F₁₅₂", "other_starts_relaxed_by_dft_lie_higher_by_eV": [0.0, 0.03, 0.03, 0.12], "bonded_neighbours_Å": {"F170": "Hf32 2.03, Hf9 2.42", "F75": "Hf35 2.17, Hf11 2.18", "Hf9": "8 F at 1.87 to 2.57", "Hf35": "F174 1.87, F149 2.04, F161 2.04, F155 2.13, F139 2.15, F75 2.17, F152 2.21", "Hf32": "F170 2.03, F152 2.04, F79 2.04, F80 2.07, F73 2.10, F154 2.11, F142 2.14", "F149": "Hf35 2.04, Hf20 2.21", "Hf20": "8 F at 1.90 to 2.27"}, "gap_eV": {"r²SCAN+rVV10": 6.05, "HSE06-D3(BJ)": 7.62}, "dipole_e_Å": 0.03, "positions_Å": "Hf9 4.80 12.93 17.19; Hf20 10.87 8.55 17.15; Hf32 4.08 8.89 16.50; Hf35 7.25 6.85 17.81; F75 7.18 8.93 17.17; F149 9.14 7.55 18.10; F170 4.79 10.53 17.47"}, {"state": "Hf(NMe₂)₄", "formula": "HfC₈H₂₄N₄", "bonded_neighbours_Å": {"Hf1": "N29 2.03, N11 2.03, N20 2.03, N2 2.03"}, "bader_charges_e": {"Hf1": 2.4, "N2": -1.27, "N11": -1.27, "N20": -1.27, "N29": -1.27}, "homo_lumo_gap_eV": {"r²SCAN+rVV10": 4.46, "HSE06-D3(BJ)": 4.8}, "positions_Å": "Hf1 9.56 9.47 10.05; N2 10.56 7.93 9.18; C3 10.69 7.58 7.78; C4 11.19 6.97 10.05; H5 10.24 6.60 7.56; H6 11.75 7.52 7.48; H7 10.20 8.32 7.15; H8 10.77 5.96 9.92; H9 11.06 7.25 11.10; H10 12.28 6.90 9.86; N11 8.38 8.76 11.55; C12 8.25 9.18 12.92; C13 7.56 7.60 11.25; H14 8.55 8.39 13.62; H15 7.21 9.45 13.17; H16 8.88 10.05 13.12; H17 7.82 6.74 11.89; H18 7.69 7.29 10.21; H19 6.49 7.81 11.41; N20 10.90 10.79 10.82; C21 10.40 12.10 11.22; C22 12.33 10.69 10.99; H23 9.31 12.16 11.06; H24 10.86 12.91 10.64; H25 10.59 12.30 12.28; H26 12.63 10.84 12.04; H27 12.87 11.44 10.39; H28 12.68 9.70 10.68; N29 8.40 10.40 8.66; C30 6.96 10.43 8.51; C31 9.07 11.23 7.68; H32 6.65 10.08 7.52; H33 6.56 11.45 8.63; H34 6.48 9.80 9.27; H35 8.75 12.29 7.75; H36 8.86 10.90 6.65; H37 10.15 11.21 7.83"}, {"state": "HfF₄", "formula": "HfF₄", "bonded_neighbours_Å": {"Hf1": "F5 1.89, F2 1.89, F4 1.89, F3 1.89"}, "bader_charges_e": {"Hf1": 2.78, "F5": -0.69}}, {"state": "Ga(NMe₂)₃", "formula": "GaC₆H₁₈N₃", "bonded_neighbours_Å": {"Ga1": "N11 1.81, N20 1.81, N2 1.81"}, "bader_charges_e": {"Ga1": 1.65, "N20": -1.27}}, {"state": "GaF(NMe₂)₂", "formula": "GaC₄H₁₂N₂F", "bonded_neighbours_Å": {"Ga1": "F2 1.76, N3 1.79, N12 1.79"}, "bader_charges_e": {"Ga1": 1.75, "F2": -0.75, "N12": -1.28}}]}, "run_times": ["r²SCAN+rVV10 relaxation in our DFT code, with the learned potential PET-MAD choosing the steps, 20 runs (190 to 227 atoms): 114 to 1,078 s each on 16 vCPUs (AMD EPYC, AMD EPYC 9755, Intel Xeon).", "r²SCAN+rVV10 single point in our DFT code, with a search for lower electronic states, 20 runs (190 to 227 atoms): 252 to 1,239 s each on 16 vCPUs (AMD EPYC, AMD EPYC 9755, Intel Xeon).", "search for low forms with the learned potential PET-MAD and D3(BJ), 12 runs (190 to 227 atoms): 2,804 to 8,924 s each on 16 vCPUs (AMD EPYC, Intel Xeon).", "rev-vdW-DF2 single point in our DFT code, with a search for lower electronic states, 5 runs (190 to 227 atoms): 109 to 314 s each on 16 vCPUs (AMD EPYC, Intel Xeon).", "RPBE single point in our DFT code, with a search for lower electronic states, 5 runs (190 to 227 atoms): 140 to 274 s each on 16 vCPUs (AMD EPYC, Intel Xeon).", "HSE06-D3(BJ) single point in our DFT code, with a search for lower electronic states (195 atoms): 31 s on one H200.", "ωB97M-V single point in our DFT code, with a search for lower electronic states (195 atoms): 111 s on one H200.", "HSE06-D3(BJ) single point in our DFT code, with a search for lower electronic states, 4 runs (190 to 227 atoms): 33 to 47 s each on one H100.", "ωB97M-V single point in our DFT code, with a search for lower electronic states, 4 runs (190 to 227 atoms): 108 to 123 s each on one H100.", "search for a molecule's low forms with the learned potential OrbMol-v2, 6 runs (2 to 37 atoms): 16 to 178 s each on 8 vCPUs (AMD EPYC, Intel Xeon).", "r²SCAN+rVV10 relaxation of a molecule in our DFT code, with the learned potential OrbMol-v2 choosing the steps, 6 runs (2 to 37 atoms): 12 to 117 s each on 16 vCPUs (AMD EPYC, Intel Xeon).", "r²SCAN+rVV10 single point of a molecule in our DFT code, with a search for lower electronic states, 3 runs (2 to 10 atoms): 32 to 57 s each on 8 vCPUs (AMD EPYC).", "rev-vdW-DF2 single point of a molecule in our DFT code, with a search for lower electronic states, 3 runs (2 to 10 atoms): 18 to 26 s each on 8 vCPUs (AMD EPYC).", "RPBE single point of a molecule in our DFT code, with a search for lower electronic states, 3 runs (2 to 10 atoms): 9 to 13 s each on 8 vCPUs (AMD EPYC).", "HSE06-D3(BJ) single point of a molecule in our DFT code, with a search for lower electronic states, 2 runs (2 to 10 atoms): 19 to 29 s each on 8 vCPUs (AMD EPYC).", "ωB97M-V single point of a molecule in our DFT code, with a search for lower electronic states, 2 runs (2 to 10 atoms): 66 to 83 s each on 8 vCPUs (AMD EPYC).", "r²SCAN+rVV10 single point of a molecule in our DFT code, with a search for lower electronic states, 3 runs (20 to 37 atoms): 36 to 204 s each on 16 vCPUs (AMD EPYC, Intel Xeon).", "rev-vdW-DF2 single point of a molecule in our DFT code, with a search for lower electronic states, 3 runs (20 to 37 atoms): 24 to 90 s each on 16 vCPUs (AMD EPYC, Intel Xeon).", "RPBE single point of a molecule in our DFT code, with a search for lower electronic states, 3 runs (20 to 37 atoms): 15 to 30 s each on 16 vCPUs (AMD EPYC).", "HSE06-D3(BJ) single point of a molecule in our DFT code, with a search for lower electronic states, 4 runs (5 to 37 atoms): 11 to 15 s each on one H200.", "ωB97M-V single point of a molecule in our DFT code, with a search for lower electronic states, 3 runs (20 to 37 atoms): 17 to 39 s each on one H200.", "ωB97M-V single point of a molecule in our DFT code, with a search for lower electronic states (5 atoms): 17 s on one H100.", "r²SCAN+rVV10 single point of the bulk crystal in our DFT code, with a search for lower electronic states (30 atoms): 32 s on 16 vCPUs (AMD EPYC).", "rev-vdW-DF2 single point of the bulk crystal in our DFT code, with a search for lower electronic states (30 atoms): 13 s on 16 vCPUs (AMD EPYC).", "RPBE single point of the bulk crystal in our DFT code, with a search for lower electronic states (30 atoms): 12 s on 16 vCPUs (AMD EPYC).", "HSE06-D3(BJ) single point of the bulk crystal in our DFT code, with a search for lower electronic states (30 atoms): 26 s on one H200.", "ωB97M-V single point of the bulk crystal in our DFT code, with a search for lower electronic states (30 atoms): 43 s on one H200."]}